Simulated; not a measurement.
{"formula": "AgBiP2Se6", "space_group": "R-3", "property": "relaxed structure and ground state", "method": {"name": "vdW-DF-cx", "program": "VASP 6.6.1", "in_general": "The crystal is relaxed with density functional theory in VASP, a plane-wave PAW code, using vdW-DF-cx, a nonlocal van der Waals functional, with spin. DFT starts from a learned potential's guess (PET-MAD or PET-OMat) where that lies near the starting structure, and from the starting structure too where the guess goes far. A few collinear magnetic orders are tried wherever a moment survives, and the relaxation keeps the starting symmetry unless such an order lowers it. All this is at 0 K, for perfectly ordered crystals, without zero-point energy, spin–orbit coupling or a Hubbard U. VASP gives the energies, forces and stresses, and our own optimiser moves the atoms and the cell, with the stress corrected for the finite cutoff.", "caveats": ["Spin–orbit coupling, which is left out, may narrow or close this gap. In our tests on 266 insulators with bismuth, pooled over methods from PBE and r²SCAN to hybrids and G₀W₀, it took 0.45 eV off the gap in the median, and up to 1.7."]}, "values": {"volume_Å3_per_atom": 24.91, "density_g_per_cm3": 5.68, "formation_energy_eV_per_atom": -0.154, "band_gap_eV": 1.12, "least_direct_gap_eV": 1.24, "magnetic_order": "none"}, "structure": {"cell": {"a": 6.635, "c": 39.198}, "sites": [["Ag", "6c", 0, 0, 0.0962], ["Bi", "6c", 0, 0, 0.4116], ["P", "6c", 0, 0, 0.2218], ["P", "6c", 0, 0, 0.2799], ["Se", "18f", 0.0116, 0.3862, 0.6281], ["Se", "18f", 0.0048, 0.6421, 0.8701]], "relaxed_in": "vdW-DF-cx", "starting_structure": "a measured one from the Crystallography Open Database", "before_relaxation": {"space_group": "R-3", "cell": {"a": 6.652, "c": 39.615}, "sites": [["Ag", "6c", 0, 0, 0.0944], ["Bi", "6c", 0, 0, 0.412], ["P", "6c", 0, 0, 0.2221], ["P", "6c", 0, 0, 0.279], ["Se", "18f", 0.0012, 0.3761, 0.6278], ["Se", "18f", 0.0098, 0.6437, 0.8712]]}}, "measured": ["Measured at an unlisted temperature: a = 6.652 Å and c = 39.615 Å (Gave et al., Inorganic Chemistry, 2005; COD 4327327). The relaxed volume is 1.6% smaller. In the measured cell, the relaxed fractional coordinates put every atom within 0.08 Å of its measured place."], "notes_on_the_results": {"notes": ["Relaxed AgBiP₂Se₆: space group R-3, 20 atoms in the primitive cell, 24.91 Å³ per atom, 5.68 g/cm³", "Neighbours: Ag has 6 Se (3 at 2.73 and 3 at 3.02 Å) [AgSe₆ octahedron, uneven bonds, angles 70 to 99°]. Bi has 6 Se (3 at 2.95 and 3 at 2.97 Å) [BiSe₆ octahedron, angles 78 to 95°]. P1 has 3 Se at 2.22 Å and 1 P at 2.28 Å. P2 has 3 Se at 2.21 Å and 1 P at 2.28 Å. Se1 has 1 P at 2.21 Å, 1 Bi at 2.97 Å and 1 Ag at 3.02 Å. Se2 has 1 P at 2.22 Å, 1 Ag at 2.73 Å and 1 Bi at 2.95 Å. The shortest Ag–Bi distance is 3.89 Å.", "The strongest bonds, judged by their lengths, form layers, and the shortest contact between those is Se–Se at 3.60 Å.", "DFT ends in this structure both from the starting structure and from a learned potential's guess.", "Formation energy: −0.154 eV per atom, from fcc Ag (space group Fm-3m), rhombohedral Bi (space group R-3m), black P (space group Cmce; measured enthalpies usually start from red P or else from white P, which lies higher) and trigonal Se (space group P3_121).", "Magnetism: no moments survive from a start with parallel spins.", "Band gap (vdW-DF-cx): 1.12 eV, indirect, from a point near k = (0.13, 0.14, 0) to Γ. At their nearest, the two edges' k-points lie 0.25 Å⁻¹ apart. The least direct gap is 1.24 eV, at Γ. Spin–orbit coupling, which is left out, may narrow or close this gap. In our tests on 266 insulators with bismuth, pooled over methods from PBE and r²SCAN to hybrids and G₀W₀, it took 0.45 eV off the gap in the median, and up to 1.7. Here k is in the reciprocal axes of the conventional cell."]}, "run_times": {"this_calculation": ["VASP, vdW-DF-cx single point, 2 runs (20 atoms, 16 k-points, spin-polarised, light settings): 61 to 69 s each on 32 vCPUs.", "The learned potential PET-OMat, finite-difference Hessian to precondition DFT's relaxation, 4 runs (20 atoms): 9 to 13 s each on 4 vCPUs (AMD EPYC), summing to 44 s.", "VASP, vdW-DF-cx relaxation, 4 runs (20 atoms): from 2.6 min (16 k-points, 3 steps) to 6.6 min (16 k-points, 8 steps) on 32 vCPUs, summing to 15 min.", "VASP, vdW-DF-cx single point with band energies (20 atoms, 25 k-points, bands at 43 k-points): 2.3 min on 32 vCPUs (AMD EPYC).", "Together these used 11 vCPU-hours."]}}